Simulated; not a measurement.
{"formula": "SrAu11Ge", "space_group": "C2/m", "property": "relaxed structure and formation energy", "method": {"name": "r²SCAN", "program": "dft", "known_error": "On alloys and other crystals with few anions or none in our tests, it missed measured formation enthalpies by 0.05 eV per atom and volumes by 1.5% on average. Its competing phases and elements may have used any of our builds. Put on one zero, their energies agreed within 0.13 meV per atom in nine of ten, but about one magnetic run in fifty ended in another state."}, "notes": ["A learned potential took the relaxation's first steps, and DFT finished it. No distortion of lower symmetry was looked for, except any that an order of spins or orbitals brings, so the crystal may be unstable against one.", "The values with spin–orbit coupling rest on a further run, with no atom moved. All the others leave it out.", "The hull is built from a list of measured and predicted phases of these elements, in the same method. Most of those were relaxed by a learned potential and then loosely by DFT, which in a few left the potential's cell as it was.", "In our tests the cohesive energies of 22 transition metals missed by 0.4 eV per atom on average, and a compound carries its elements' errors in proportion.", "The states at the Fermi level are averaged over about 0.1 eV.", "A label such as Au1 counts that element's sites, in the structure's order.", "The formation energy is relative to fcc Sr (ferromagnetic in r²SCAN, unlike the real metal; the moments lower that metal by about 8 meV per Sr atom), fcc Au and diamond Ge.", "Our list of phases has no other structure of this formula, so none was compared."], "values": {"formation_energy_eV_per_atom": -0.186, "energy_above_hull_meV_per_atom": 36, "cohesive_energy_eV_per_atom": 3.52, "band_gap_eV": 0.0, "states_at_fermi_level_per_eV_per_atom": 0.28, "unenhanced_sommerfeld_coefficient_mJ_per_K2_per_mol_of_atoms": 0.65, "density_g_per_cm3": 15.35, "volume_Å3_per_atom": 19.36, "magnetic_order": "none", "formation_energy_with_spin_orbit_eV_per_atom": -0.186, "band_gap_with_spin_orbit_eV": 0.0, "states_at_fermi_level_with_spin_orbit_per_eV_per_atom": 0.29, "dimensions_of_bonding": 3, "is_polar": false, "nearest_neighbours_Å": {"Au–Ge": 2.55, "Au–Au": 2.75, "Sr–Au": 3.41}, "neighbours": {"Sr": "18 Au at 3.41 to 3.58 Å", "Au1": "2 Ge at 2.75 Å, 8 Au (4 at 2.81 and 4 at 3.03 Å) and 2 Sr at 3.57 Å", "Au2": "10 Au at 2.75 to 2.92 Å and 2 Sr at 3.58 Å [icosahedron]", "Au3": "1 Ge at 2.55 Å, 9 Au at 2.78 to 3.28 Å and 2 Sr at 3.42 and 3.47 Å", "Au4": "11 Au at 2.81 to 3.28 Å, 1 Ge at 3.20 Å and 1 Sr at 3.41 Å", "Ge": "10 Au (4 at 2.55, 2 at 2.75 and 4 at 3.20 Å)"}, "shortest_distances_of_other_pairs_Å": {"Sr–Ge": 3.91}, "lowest_mixture_of_other_formulas": [{"formula": "Sr2Au17", "space_group": "R-3m", "share_of_atoms": 0.731, "formation_energy_eV_per_atom": -0.305, "structure_is_from": "Alexandria"}, {"formula": "Au", "share_of_atoms": 0.192}, {"formula": "Ge", "share_of_atoms": 0.077}], "energy_above_that_mixture_meV_per_atom": 36}, "structure": {"cell": {"a": 5.502, "b": 13.242, "c": 7.147, "beta": 104.87}, "sites": [["Sr", "2a", 0, 0, 0], ["Au", "2c", 0, 0, 0.5], ["Au", "4e", 0.25, 0.25, 0], ["Au", "8j", 0.0677, 0.3933, 0.2207], ["Au", "8j", 0.1224, 0.1829, 0.3474], ["Ge", "2d", 0, 0.5, 0.5]], "relaxed_in": "r²SCAN", "before_relaxation": {"source": "a calculated one from the Alexandria database", "space_group": "C2/m", "cell": {"a": 5.502, "b": 13.426, "c": 7.282, "beta": 105.11}, "sites": [["Sr", "2a", 0, 0, 0], ["Au", "2c", 0, 0, 0.5], ["Au", "4e", 0.25, 0.25, 0], ["Au", "8j", 0.0716, 0.3933, 0.2212], ["Au", "8j", 0.1258, 0.1827, 0.3479], ["Ge", "2d", 0, 0.5, 0.5]]}}, "notes_on_the_results": {"notes": ["The relaxed crystal is itself among the listed phases, one from Alexandria.", "No lower state came from starting with parallel spins."]}, "run_times": {"relaxation_and_ground_state": ["The learned potential PET-MAD, first guess at the structure, which DFT may not use (13 atoms): 16 s on 4 vCPUs (AMD EPYC).", "r²SCAN single point, 2 runs (13 atoms): 13 s (45 k-points, spin-polarised) and 34 s (144 k-points, light settings) on 4 vCPUs.", "r²SCAN single point, 3 runs (13 atoms): from 8 s to 20 s (both of those: 144 k-points, spin-polarised, light settings) on 16 vCPUs, summing to 43 s.", "r²SCAN relaxation, 2 runs (13 atoms, 5 steps): 11 s (160 k-points) and 55 s (420 k-points) on 16 vCPUs.", "r²SCAN single point with band energies (13 atoms, 192 k-points, bands at 294 k-points): 21 s on 16 vCPUs (AMD EPYC).", "r²SCAN single point with density of states (13 atoms, 80 k-points, 640-point k-mesh for the density of states): 33 s on 16 vCPUs (Intel Xeon).", "r²SCAN+SOC single point with density of states (13 atoms, 80 k-points, 640-point k-mesh for the density of states): 53 s on 16 vCPUs (AMD EPYC).", "Together these used 62 vCPU-minutes."]}}